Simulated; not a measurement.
{"title": "The residual resistivity of Al2Sc (C15) with vacancies on sites of Al, 5.9 for each 100 of all its sites, which is 9% of its Al sites", "composition, at.%": {"Sc": 35.4, "Al": 64.6}, "the perfect crystal": "Al2Sc (C15), Fd-3m (227)", "series": ["The residual resistivity of Al2Sc (C15) with vacancies on sites of Al", "The residual resistivity of Al2Sc (C15) with defects, about 6 for each 100 of all the crystal's sites", "The residual resistivity of aluminides with vacancies on sites of Al, about 6 for each 100 of all the crystal's sites"], "method": "The Kubo–Greenwood formula, summed by our own script on the levels and velocities of plane-wave PAW DFT in VASP 6.6.1, in r²SCAN, PBEsol and LDA, all on structures that PBEsol relaxed at 400 eV on 2×2×2 k-points. Each method has one self-consistent run on each cell, on 8 other inequivalent k-points, at 400 eV, with a Gaussian smearing of 0.1 eV and the PBE PAW datasets Al and Sc_sv. The runs have no spin, and no moments were tried. A periodic cell conducts perfectly by itself, so each one's conductivity, as a mean over directions, was summed with an added scattering rate η of 0.1 to 0.5 eV (a Lorentzian's half width), and fitted to 1/(ρ + aη) + cη. The result is the cells' mean ρ, and the extrapolation is our own. The atoms are at rest, so it leaves out phonons, as well as grain boundaries, surfaces, spin–orbit coupling and localisation beyond the cell.", "structures found by": "Three supercells of different shapes each had 68 Sc and 136 Al sites. In each, 12 random Al atoms were taken out. Each cell was shaken and relaxed on the learned potential PET-MAD, and PBEsol then relaxed its atoms and its cell. The disorder is frozen in, and wasn't annealed. We didn't calculate whether the crystal would hold so much, or would hold it in this form, so a real film may instead have other defects, clusters or a second phase.", "our tests": "We compared about 680 of our results with about 3 defects for each 100 sites, in PBEsol, with the dilute limit by another method and program, which they needn't match exactly. In hosts with ample carriers, about 530 defects with no spin gave a median of 0.99 times that limit, with four fifths between 0.78 and 1.22 times, and all between 0.3 and 2.5. Another 70 weak scatterers, whose limit is under 5 µΩ·cm, gave 0.8 to 2.3 times, and 34 that were run with spin 0.2 to 1.9. In semimetals and other hosts with few carriers, 46 gave 0.1 to 3.3 times. That leaves out the cases that we call unresolved and ten whose guests lay in another place, and no larger amount was compared. The functionals share these errors, so their spread is no bound on them.", "lab check": "This method narrowly passed its lab check on crystals. r²SCAN (or PBEsol, for three with moments) was off by a factor of 1.32 on average, where our limit for passing is 1.35, against the measured residual resistivities of 21 crystals with 2 to 26% of vacancies or solutes. It gave 0.6 to 1.3 times the measured value, but 3.5 times for one nitride whose perfect crystal is unstable. It put in the right order all ten pairs that differ only in amount, and whose measured values differ by over 20%. None had interstitials or exchanged atoms, and none was of NiAl, TiN, Ru, Mo, Rh or Ir.", "results": {"r²SCAN": {"the residual resistivity, in µΩ·cm": 78.9, "the same from each cell alone, µΩ·cm": [78.5, 78.1, 80.2], "the same from η of 0.2 to 0.6 eV, µΩ·cm": 81.9, "the same for the perfect crystal, which should give zero, µΩ·cm": 4.9, "states at the Fermi level, per eV and atom": 0.7, "the perfect crystal's states there": 0.57}, "PBEsol": {"the residual resistivity, in µΩ·cm": 79.9, "the same from each cell alone, µΩ·cm": [79.2, 79.2, 81.2], "the same from η of 0.2 to 0.6 eV, µΩ·cm": 83.0, "the same for the perfect crystal, which should give zero, µΩ·cm": 6.3, "states at the Fermi level, per eV and atom": 0.78, "the perfect crystal's states there": 0.63}, "LDA": {"the residual resistivity, in µΩ·cm": 81.6, "the same from each cell alone, µΩ·cm": [80.9, 80.8, 83.0], "the same from η of 0.2 to 0.6 eV, µΩ·cm": 84.8, "the same for the perfect crystal, which should give zero, µΩ·cm": 6.8, "states at the Fermi level, per eV and atom": 0.8, "the perfect crystal's states there": 0.65}}, "the methods' range, as % of their mean": 3, "the resistivity over the number of defects for each 100 of all the sites, µΩ·cm": {"r²SCAN": 13, "PBEsol": 14, "LDA": 14}, "each element's rough share of the states at the Fermi level within the atoms' spheres, in r²SCAN, %": {"Sc": 88, "Al": 12}, "the relaxed cells, in PBEsol": {"density, g/cm³": 2.98, "the perfect crystal's density, g/cm³": 3.07, "swelling over the perfect crystal with as many sites, % by volume (unsure by 0.5 points or more)": -1.9, "the largest principal strain of any cell against the perfect crystal, at equal volumes, % (unsure by up to 2 points)": 1.1, "rms move of the atoms from their sites, Å": 0.1, "shortest and typical distance from an atom of the first element to the nearest of the second, Å": {"Sc–Sc": [3.06, 3.18], "Sc–Al": [2.96, 3.03], "Al–Al": [2.55, 2.63]}}, "the first cell": {"vectors, Å": [[3.806, -11.222, 7.5], [-11.255, -7.458, -3.796], [7.436, -7.489, -14.923]], "atoms, Å": [["Al", 4.67, -10.3, -10.27], ["Al", 4.66, -12.2, -12.17], ["Al", 2.78, -10.31, -12.15], ["Al", 2.82, -12.18, -10.26], ["Al", -2.85, -14.01, -14.06], ["Al", -2.79, -15.81, -16.0], ["Al", -4.78, -13.98, -15.92], ["Al", 6.56, -8.45, -10.28], ["Al", 4.76, -14.12, -6.41], ["Al", 4.67, -15.94, -8.38], ["Al", 2.83, -14.04, -8.34], ["Al", 2.82, -15.96, -6.47], ["Al", -2.83, -17.76, -10.28], ["Al", -2.85, -19.63, -12.16], ["Al", 6.52, -10.33, -8.34], ["Al", 6.6, -12.26, -6.4], ["Al", 0.94, -14.04, -10.26], ["Al", 0.96, -15.88, -12.18], ["Al", -0.95, -14.03, -12.18], ["Al", -0.95, -15.89, -10.3], ["Al", 4.57, -17.88, -2.68], ["Al", 0.8, -8.52, -12.1], ["Al", 2.73, -17.9, -4.55], ["Al", -2.93, -21.47, -6.62], ["Al", 8.32, -15.82, -4.7], ["Al", 6.43, -15.86, -2.83], ["Al", 0.92, -17.79, -6.53], ["Al", 0.94, -19.68, -8.39], ["Al", -0.94, -17.76, -8.42], ["Al", -1.0, -19.62, -6.53], ["Al", 0.93, -10.26, -6.53], ["Al", 0.94, -12.15, -8.4], ["Al", -0.88, -10.17, -8.52], ["Al", -0.96, -12.1, -6.58], ["Al", 4.67, -6.48, -6.5], ["Al", 4.68, -8.4, -8.39], ["Al", 2.78, -6.51, -8.41], ["Al", 2.81, -8.39, -6.5], ["Al", -2.75, -10.16, -10.38], ["Al", -2.81, -12.12, -12.22], ["Al", -0.96, -21.52, -4.72], ["Al", -4.65, -12.09, -10.29], ["Al", 0.9, -14.02, -2.8], ["Al", 0.89, -15.92, -4.65], ["Al", -0.95, -14.0, -4.69], ["Al", -1.04, -15.88, -2.78], ["Al", 4.67, -10.3, -2.78], ["Al", 4.76, -12.27, -4.57], ["Al", 2.82, -10.31, -4.66], ["Al", 2.81, -12.2, -2.76], ["Al", -2.82, -14.0, -6.55], ["Al", -2.82, -15.88, -8.42], ["Al", -4.7, -13.99, -8.42], ["Al", -4.68, -15.91, -6.53], ["Al", 4.72, -13.86, 1.06], ["Al", 4.62, -15.9, -0.76], ["Al", 2.73, -14.1, -0.79], ["Al", -2.91, -17.81, -2.71], ["Al", -2.9, -19.66, -4.6], ["Al", -4.76, -17.84, -4.59], ["Al", 0.98, -6.48, -2.81], ["Al", 0.88, -8.36, -4.65], ["Al", -0.97, -6.29, -4.7], ["Al", -1.04, -8.28, -2.76], ["Al", -6.52, -11.98, -8.39], ["Al", -8.39, -10.01, -8.45], ["Al", 2.91, -4.52, -2.77], ["Al", -2.81, -6.37, -6.52], ["Al", -2.74, -8.31, -8.47], ["Al", -0.92, -17.74, -0.92], ["Al", -4.71, -8.43, -6.57], ["Al", 0.9, -10.3, 0.94], ["Al", 0.87, -12.11, -0.97], ["Al", -1.04, -10.16, -0.91], ["Al", -1.02, -12.21, 0.87], ["Al", -6.52, -14.04, -2.8], ["Al", -6.57, -15.88, -4.7], ["Al", 2.85, -6.51, -0.93], ["Al", 2.82, -8.42, 0.93], ["Al", -2.88, -10.17, -2.78], ["Al", -2.8, -12.1, -4.67], ["Al", -4.79, -10.34, -4.78], ["Al", -4.66, -12.17, -2.8], ["Al", 1.03, -14.12, 4.54], ["Al", -0.9, -14.15, 2.7], ["Al", -4.75, -4.68, -2.79], ["Al", -6.41, -17.75, 0.77], ["Al", 2.92, -10.37, 2.74], ["Al", 2.96, -12.17, 4.59], ["Al", -2.86, -15.86, -0.73], ["Al", -4.66, -14.04, -0.76], ["Al", -2.71, -6.63, 0.82], ["Al", -4.66, -6.54, -0.96], ["Al", -4.55, -8.47, 0.82], ["Al", 1.03, -2.7, 0.88], ["Al", 0.99, -4.64, -0.93], ["Al", -0.91, -2.79, -0.97], ["Al", -0.87, -4.64, 0.94], ["Al", -6.66, -6.57, -2.73], ["Al", -6.65, -8.48, -4.64], ["Al", -4.63, -17.75, 2.79], ["Al", 4.68, -17.83, -10.3], ["Al", -2.82, -12.28, 2.71], ["Al", 2.79, -17.79, -12.15], ["Al", 2.79, -19.66, -10.28], ["Al", 8.41, -14.03, -10.26], ["Al", 0.99, -8.45, 2.82], ["Al", 6.54, -14.05, -12.14], ["Al", 6.54, -15.92, -10.26], ["Al", 0.9, -17.76, -14.02], ["Al", -6.55, -12.14, -0.97], ["Al", -8.38, -10.19, -1.06], ["Al", -1.01, -19.58, -14.06], ["Al", 8.42, -17.79, -6.52], ["Al", 8.44, -19.67, -8.46], ["Al", 6.55, -17.81, -8.4], ["Al", 6.55, -19.66, -6.51], ["Al", 0.92, -21.52, -10.31], ["Al", -6.46, -15.86, 2.63], ["Al", -0.96, -21.49, -12.18], ["Al", -0.94, -23.38, -10.35], ["Al", 0.95, -10.39, -14.11], ["Al", 2.9, -21.61, -8.48], ["Al", -0.89, -12.22, -14.14], ["Sc", 0.0, -15.0, -14.91], ["Sc", 1.89, -13.13, -13.05], ["Sc", 3.77, -11.24, -14.96], ["Sc", 5.6, -9.35, -13.07], ["Sc", -0.03, -18.68, -11.21], ["Sc", 1.86, -16.84, -9.33], ["Sc", 3.75, -14.99, -11.2], ["Sc", 5.61, -13.12, -9.3], ["Sc", 7.47, -11.23, -11.19], ["Sc", -1.91, -16.81, -13.11], ["Sc", -0.03, -22.44, -7.5], ["Sc", 1.85, -20.6, -5.67], ["Sc", 3.73, -18.76, -7.47], ["Sc", 5.59, -16.93, -5.59], ["Sc", 7.5, -15.01, -7.51], ["Sc", -1.85, -20.55, -9.37], ["Sc", -3.77, -14.94, -11.23], ["Sc", -1.87, -13.06, -9.37], ["Sc", 0.0, -11.28, -11.27], ["Sc", 1.92, -9.37, -9.32], ["Sc", 3.69, -7.49, -11.21], ["Sc", -5.67, -13.08, -13.12], ["Sc", -3.76, -18.64, -7.43], ["Sc", -1.9, -16.8, -5.6], ["Sc", -0.01, -14.95, -7.47], ["Sc", 1.87, -13.1, -5.57], ["Sc", 3.74, -11.23, -7.44], ["Sc", 5.61, -9.36, -5.56], ["Sc", -0.1, -18.67, -3.76], ["Sc", 1.79, -16.78, -1.84], ["Sc", 3.65, -15.03, -3.65], ["Sc", 5.56, -13.1, -1.77], ["Sc", -3.7, -11.2, -7.51], ["Sc", -1.89, -9.29, -5.62], ["Sc", 0.02, -7.47, -7.4], ["Sc", 1.92, -5.54, -5.56], ["Sc", 3.71, -3.76, -7.47], ["Sc", -5.58, -9.31, -9.4], ["Sc", -3.76, -14.96, -3.72], ["Sc", -1.88, -13.03, -1.94], ["Sc", -0.01, -11.19, -3.76], ["Sc", 1.84, -9.31, -1.88], ["Sc", 3.76, -7.46, -3.71], ["Sc", -5.6, -13.13, -5.62], ["Sc", -3.61, -18.62, 0.11], ["Sc", -1.75, -16.94, 1.95], ["Sc", -0.1, -14.91, -0.09], ["Sc", 1.83, -13.07, 1.84], ["Sc", 3.63, -11.19, -0.07], ["Sc", -5.63, -16.77, -1.94], ["Sc", -7.49, -11.26, -3.75], ["Sc", -5.62, -9.36, -1.91], ["Sc", -3.8, -7.5, -3.78], ["Sc", -1.83, -5.54, -1.89], ["Sc", 0.14, -3.68, -3.66], ["Sc", -9.4, -9.27, -5.65], ["Sc", -7.52, -14.94, -0.07], ["Sc", -5.7, -12.99, 1.87], ["Sc", -3.77, -11.26, -0.01], ["Sc", -1.83, -9.39, 1.91], ["Sc", 0.08, -7.44, 0.01], ["Sc", 1.9, -5.59, 1.87], ["Sc", -3.71, -14.98, 3.67], ["Sc", 5.63, -20.56, -9.37], ["Sc", 0.06, -11.26, 3.72], ["Sc", 9.38, -16.85, -9.35], ["Sc", 3.74, -11.19, 7.44], ["Sc", -1.99, -13.06, -16.89]]}, "run_times": ["relaxations with the learned potential PET-MAD, and not DFT, 4 runs (192 to 204 atoms): 20 to 634 s each on 4 vCPUs (AMD EPYC, Intel Xeon).", "PBEsol relaxation, in VASP, 4 runs (192 to 204 atoms): 547 to 2,908 s each on 32 vCPUs (AMD EPYC).", "r²SCAN single point with optical matrix elements, in VASP, 6 runs (192 to 204 atoms): 2,330 to 3,520 s each on 32 vCPUs (AMD EPYC, Intel Xeon).", "PBEsol single point with optical matrix elements, in VASP, 6 runs (192 to 204 atoms): 1,787 to 2,869 s each on 32 vCPUs (AMD EPYC).", "LDA single point with optical matrix elements, in VASP, 6 runs (192 to 204 atoms): 1,304 to 2,681 s each on 32 vCPUs (AMD EPYC, Intel Xeon)."]}